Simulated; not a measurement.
{"formula": "C9H4BrNS3", "space_group": "C2/c", "property": "relaxed structure and formation energy", "method": {"name": "r²SCAN+rVV10", "program": "dft", "known_error": "On molecular and organic crystals with hydrogen in our tests, none with a Hubbard U, it put 14 formation energies 0.1 eV per atom below their measured enthalpies, and made volumes 5% too small, on average. Its competing phases and elements may have used any of our builds. Put on one zero, their energies agreed within 0.13 meV per atom in nine of ten, but about one magnetic run in fifty ended in another state."}, "notes": ["The hull is built from a list of measured and predicted phases of these elements, in the same method. Most of those were relaxed by a learned potential and then loosely by DFT, which in a few left the potential's cell as it was.", "The formation energy leaves out zero-point energy, which matters with so much hydrogen.", "The cohesive energy is relative to free atoms, and not to free molecules.", "An organic compound can lie far above the hull and still keep, since its bonds change only over high barriers.", "The groups are judged by their atoms' distances, and leave out bonds to metals.", "A label such as C1 counts that element's sites, in the structure's order.", "The formation energy is relative to graphite, H₂ molecules, N₂ molecules, orthorhombic S₈ and solid Br₂.", "Our list of phases has no other structure of this formula, so none was compared.", "In a crystal of molecules, the gap in r²SCAN+rVV10 was typically 35 to 45% narrower than by G₀W₀ in our tests."], "values": {"formation_energy_eV_per_atom": 0.202, "energy_above_hull_meV_per_atom": 402, "cohesive_energy_eV_per_atom": 5.03, "band_gap_eV": 2.05, "gap_is_direct": true, "least_direct_gap_eV": 2.05, "density_g_per_cm3": 1.97, "volume_Å3_per_atom": 14.12, "magnetic_order": "none", "covalent_groups_of_non_metals_per_formula_unit": {"C9H4BrNS3": 1}, "dimensions_of_bonding": 0, "is_polar": false, "nearest_neighbours_Å": {"C–H": 1.08, "C–N": 1.16, "C–C": 1.37, "C–S": 1.69, "C–Br": 1.87}, "neighbours": {"C1, C2, C8 and C9": "1 H at 1.08 Å and 2 C at 1.37 to 1.41 Å (C–C–C 112 to 114°)", "C3": "1 C at 1.37 Å, 1 S at 1.72 Å and 1 Br at 1.87 Å", "C4 and C6": "2 C at 1.38 to 1.43 Å (129° apart) and 1 S at 1.73 to 1.74 Å", "C5": "1 N at 1.16 Å and 1 S at 1.69 Å (N–C–S 179°)", "C7": "1 C at 1.38 Å and 2 S at 1.73 and 1.75 Å", "H1, H2, H3 and H4": "1 C at 1.08 Å", "N": "1 C at 1.16 Å", "S1, S2 and S3": "2 C at 1.69 to 1.75 Å (91 to 100° apart)", "Br": "1 C at 1.87 Å"}, "lowest_mixture_of_other_formulas": [{"formula": "C", "share_of_atoms": 0.5}, {"formula": "NH4Br", "space_group": "P-43m", "share_of_atoms": 0.333, "formation_energy_eV_per_atom": -0.6, "structure_is_from": "the Materials Project"}, {"formula": "S", "share_of_atoms": 0.167}], "energy_above_that_mixture_meV_per_atom": 402}, "structure": {"cell": {"a": 18.533, "b": 4.653, "c": 25.222, "beta": 110.75}, "sites": [["C", "8f", 0.0291, 0.0497, 0.4425], ["C", "8f", 0.036, 0.1502, 0.9027], ["C", "8f", 0.0995, 0.1496, 0.4771], ["C", "8f", 0.1112, 0.1991, 0.9068], ["C", "8f", 0.1297, 0.2176, 0.1949], ["C", "8f", 0.1391, 0.3835, 0.8727], ["C", "8f", 0.15, 0.2585, 0.3031], ["C", "8f", 0.2144, 0.4322, 0.8761], ["C", "8f", 0.2206, 0.3632, 0.3371], ["H", "8f", 0.0129, 0.2595, 0.6276], ["H", "8f", 0.0247, 0.1166, 0.0538], ["H", "8f", 0.2256, 0.2105, 0.6659], ["H", "8f", 0.2366, 0.1752, 0.0933], ["N", "8f", 0.1285, 0.3619, 0.157], ["S", "8f", 0.0755, 0.4102, 0.3196], ["S", "8f", 0.1324, 0.0014, 0.2495], ["S", "8f", 0.1745, 0.0042, 0.4612], ["Br", "8f", 0.1177, 0.3888, 0.5399]], "relaxed_in": "r²SCAN+rVV10", "before_relaxation": {"source": "a measured one from the Crystallography Open Database", "space_group": "C2/c", "cell": {"a": 18.943, "b": 4.645, "c": 25.872, "beta": 110.37}, "sites": [["C", "8f", 0.0315, 0.0631, 0.4424], ["C", "8f", 0.0383, 0.1284, 0.9019], ["C", "8f", 0.0998, 0.1511, 0.4772], ["C", "8f", 0.1114, 0.181, 0.9063], ["C", "8f", 0.1299, 0.2615, 0.1967], ["C", "8f", 0.1395, 0.3633, 0.8722], ["C", "8f", 0.1505, 0.2925, 0.3028], ["C", "8f", 0.2126, 0.4172, 0.8768], ["C", "8f", 0.2188, 0.3842, 0.3372], ["H", "8f", 0.0028, 0.2108, 0.6251], ["H", "8f", 0.0142, 0.1215, 0.0551], ["H", "8f", 0.2356, 0.1768, 0.665], ["H", "8f", 0.2461, 0.1682, 0.0968], ["N", "8f", 0.1279, 0.405, 0.1605], ["S", "8f", 0.0774, 0.4447, 0.3184], ["S", "8f", 0.1332, 0.0381, 0.2495], ["S", "8f", 0.1733, 0.0064, 0.4614], ["Br", "8f", 0.1184, 0.3805, 0.5399]]}}, "measured": ["Measured at an unlisted temperature: a = 18.943 Å, b = 4.645 Å, c = 25.872 Å and β = 110.37° (Morgan et al., Journal of Materials Chemistry, 2009; COD 7201323). The relaxed volume is 4.7% smaller. In the measured cell, the relaxed fractional coordinates put every atom but H within 0.23 Å of its measured place, and every H within 0.29 Å. A measured place of H is often rough, above all where it was found with X-rays, which hardly see H and put it too near the atom that it is bonded to."], "notes_on_the_results": {"notes": ["DFT reaches this structure both by itself and after a learned potential has taken the relaxation's first steps. No distortion of lower symmetry was looked for, except any that an order of spins or orbitals brings, so the crystal may be unstable against one.", "The strongest bonds, judged by their lengths, form separate C₉H₄NS₃Br groups, and the shortest contact between those is H–N at 2.64 Å. Between atoms other than H it is N–Br at 3.11 Å.", "No moments survive from a start with parallel spins.", "The band gap is direct, at the zone-boundary point k = (0.5, 0.5, −0.5). Here k is in the reciprocal axes of the conventional cell."]}, "run_times": {"relaxation_and_ground_state": ["The learned potential PET-MAD, first guess at the structure, which DFT may not use (72 atoms): 42 s on 4 vCPUs (AMD EPYC).", "r²SCAN+rVV10 single point, 2 runs (72 atoms, 12 k-points, spin-polarised): 15 to 20 s each on 16 vCPUs (Intel Xeon).", "r²SCAN+rVV10 relaxation, 4 runs (72 atoms): from 23 s (45 k-points, 2 steps) to 49 s (12 k-points, 14 steps) on 16 vCPUs (Intel Xeon), summing to 2.1 min.", "r²SCAN+rVV10 single point with band energies, 2 runs (72 atoms, 12 k-points): 29 s (bands at 42 k-points) and 37 s (bands at 32 k-points) on 16 vCPUs (Intel Xeon).", "Together these used 63 vCPU-minutes."]}}